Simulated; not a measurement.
{"formula": "In(SH)Se", "space_group": "Cmc2_1", "property": "orbital make-up of the electronic states", "method": {"name": "r²SCAN+rVV10, with Löwdin's projections of the states", "program": "our DFT code", "known_error": "In our tests on 61 crystals, our DFT code and VASP agreed within 0.05 eV on a centre and 1 point on a share nine times in ten, but another choice of orbitals often changes a share by 10 to 60% of itself, and typically moves a centre by 0.1 eV, or by 0.3 for an early metal's d and 0.7 for a metal's p."}, "notes": ["Our DFT code projects the states on free atoms' orbitals, made orthogonal by Löwdin's method, and our own script averages over energy, so counts and shares are approximate.", "A shell's centre is the mean energy of the middle 80% of its filled states, over all its element's atoms, and its marks are the means around their 10% and 90% points. Its count includes its share of the bonds, so a formally empty shell has one too.", "The shares of the highest filled and the lowest empty state are means over any states that are degenerate with them. Those within 0.3 eV can differ, since a flatter band nearby can outweigh that state.", "The rest of the states lies in shells that aren't named, such as most elements' outer s, or in no orbital, as between the atoms.", "These states are calculated without spin–orbit coupling, which would split In 5p and Se 4p.", "The remaining notes are on the crystal's structure and ground state.", "The gap in r²SCAN+rVV10 is typically 20 to 30% too narrow, by our tests."], "caution": "The crystal's structure or ground state is in some doubt; see the notes after the results.", "values": {"filled_shells": {"In 5s": {"electrons_per_atom": 1.0, "centre_eV": -5.81, "lower_mark_eV": -11.7, "upper_mark_eV": -3.8}, "In 5p": {"electrons_per_atom": 1.6, "centre_eV": null, "lower_mark_eV": null, "upper_mark_eV": -1.6}, "H 1s": {"electrons_per_atom": 0.5, "centre_eV": -5.5, "lower_mark_eV": -6.1, "upper_mark_eV": -3.7}, "Se 4p": {"electrons_per_atom": 4.6, "centre_eV": -1.99, "lower_mark_eV": -4.9, "upper_mark_eV": -0.6}, "S 3p": {"electrons_per_atom": 4.5, "centre_eV": -3.15, "lower_mark_eV": -5.9, "upper_mark_eV": -0.9}}, "shares_within_0.3_eV_of_the_valence_band_top_percent": {"Se 4p": 83, "S 3p": 12, "In 5p": 2, "the rest": 2}, "shares_within_0.3_eV_of_the_conduction_band_bottom_percent": {"In 5s": 43, "Se 4p": 24, "S 3p": 17, "In 5p": 6, "H 1s": 1, "the rest": 9}, "shares_of_the_highest_filled_state_percent": {"Se 4p": 94, "S 3p": 3, "In 5p": 1, "the rest": 2}, "shares_of_the_lowest_empty_state_percent": {"In 5s": 48, "Se 4p": 18, "S 3p": 9, "H 1s": 4, "In 5p": 2, "the rest": 18}}, "structure": {"cell": {"a": 3.782, "b": 14.388, "c": 6.194}, "sites": [["In", "4a", 0, 0.1928, 0], ["H", "4a", 0, 0.4762, 0.413], ["Se", "4a", 0, 0.177, 0.5769], ["S", "4a", 0, 0.4264, 0.5995]], "relaxed_in": "r²SCAN+rVV10", "starting_structure": "a calculated one, made by putting other elements into a structure from the Materials Project or the Crystallography Open Database and relaxing it with the learned potential PET-OMat"}, "ground_state": {"method": "r²SCAN+rVV10", "program": "our DFT code", "energy_above_hull_meV_per_atom": 4, "magnetic_order": "none"}, "notes_on_the_results": {"notes": ["Part of In 5p lies far down, among the s bands, which pull its lower mark down to −13.2 eV, and can pull its centre too, which comes out at −5.52 eV, so neither is given as a value.", "Energies are from the valence-band top, and states are counted down to −12 eV, or −17 for In 5s, In 5p, Se 4p and S 3p. A shell may have gaps between its marks, so its centre is a mean and needn't be a level. Weight in a distant band can pull a mark far out, and the centre too.", "The remaining notes are on the crystal's structure and ground state.", "The crystal's relaxation moved far from the starting structure."]}, "run_times": {"this_property": ["Our DFT code, r²SCAN+rVV10 single point with density of states (8 atoms, 196 k-points, 2,025-point k-mesh for the density of states): 33 s on 16 vCPUs (Intel Xeon)."]}}